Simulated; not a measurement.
{"title": "Infrared bands before and after a step. First ligand exchange, on β-Si₃N₄(0001) with 6.0 NH₂ and 6.0 NH per nm²: MoF₆ binds at N–H and loses F as HF", "sort": "first ligand exchange", "process": "Steps of this sort occur in a precursor's half-cycle of atomic layer deposition. These molecules and this surface are one of many combinations that were calculated for comparison, and need not be a working process.", "notation": "A star marks what is bound to the surface.", "surface": "β-Si₃N₄(0001) with 6.0 NH₂ and 6.0 NH per nm²", "molecules": ["MoF₆, molybdenum hexafluoride", "HF, hydrogen fluoride"], "series": [{"series": "on several surfaces: MoF₆ binds at X–H and loses F as HF", "what_changes": "the surface", "here": "β-Si₃N₄(0001) with 6.0 NH₂ and 6.0 NH per nm²"}, {"series": "on β-Si₃N₄(0001) with 6.0 NH₂ and 6.0 NH per nm²: MF₆ binds at N–H and loses F as HF", "what_changes": "the central atom M", "here": "Mo"}], "method": {"structures": "The slab was cut from the bulk crystal, with five atomic planes. Its lowest layers are held at the bulk's places, and their cut bonds are capped with H. Its top was annealed with the learned potential PET-MAD-S 1.6, and r²SCAN+rVV10 then chose among several forms. The cell has r²SCAN+rVV10's own lattice constants. The crystal's own narrow channels run straight through the slab, to its held back. A learned potential (or in a few steps a rule) proposed the step's product, and r²SCAN+rVV10 in our DFT code relaxed it and the surface before the step. Lower forms may exist. The periodic cell is 13.16 by 13.16 Å at 120°, with about 10 Å of vacuum along z. For this record each method relaxed all but the 60 held atoms again, in that same cell, by our quasi-Newton optimiser on VASP's forces, to 0.015 eV/Å unless a doubt says otherwise.", "dft": "Plane-wave PAW DFT in VASP 6.6.1, with a cutoff of 520 eV, the Γ point alone, Gaussian smearing of 0.01 eV, a dipole correction, and no spin unless a note says so. A value is r²SCAN+rVV10's unless it names another method.", "vibrations": "Each method's force constants are from central differences of its forces, at ±0.03 Å, or ±0.015 Å for an H on C, N, O, F or another H. Only the atoms whose positions are listed move: the added and the reacting groups, some other groups whose bond to H the step stretches, shortens or turns, and some of the atoms that hold them. The others are held in place, and atoms that a translation of the slab relates share their constants.", "bands": "A band gathers nearby modes with one assignment, and gives their summed intensity and their mean wavenumber, weighted by the intensities of r²SCAN+rVV10's modes. Another method's modes, and those with every moving H replaced by D, are matched by overlap, and left out where that is poor. Modes under 300 cm⁻¹ aren't given, nor the slab's own, nor most that are dark because like groups move out of phase. A band's coupling is the kinetic energy that the held neighbours would have as free masses, as a share of its own. It's stated from 4%, where the band is less sure, and the band is left out from 8%, or from 30% for a ligand's own motion. Some that are given still lie among the slab's own phonons, and would mix with them.", "assignments": "Our code makes the assignments, by each bond's share of the potential energy and the bends' kinetic energies. Shares are rough for bends, and for bonds in a ring or a bridge, so a name with a share under half is unsure too. “On” lists a group's bonded neighbours, and a dash says nothing of a bond's order. Symmetric and antisymmetric compare a bridge's bonds to like atoms, and otherwise the like bonds of the atom that is named first. A skeletal bend changes the directions of the named atom's bonds to heavy atoms. Its share is scaled down above 1100 cm⁻¹, where such motion is mostly recoil. A group is called hydrogen-bonded if its H points towards a C, N, O or F within 2.2 Å, and weakly so within 2.6 Å. Those limits are 2.3 and 2.9 Å for a heavier chalcogen or halogen, and 1.8 and 2.05 Å for a hydride. A force constant is the Cartesian one between the bond's two atoms, along the bond, and not a valence one.", "intensities": "An intensity is the usual double-harmonic one, per mole of cells, for only the named directions of the field. The normal one is from the slope of the whole cell's dipole, so it includes the slab's screening, and is that for a field in the vacuum. That slope is found from the forces in fields of ±0.1 V/Å in PBEsol, and otherwise from the displacements. The in-plane one sums both directions, from PBEsol's Born charges by perturbation theory, with no dipole correction. These are rough on so few k-points, and what their sum misses zero by is taken off the slab's own heavy atoms.", "anharmonicity": "“With anharmonicity” is an estimate for stretches of H, which takes each bond as a Morse oscillator whose exponent is from DFT's forces at ±0.06 Å, with one exponent for all of a carbon's H. It's rough for hydrogen-bonded groups."}, "known_errors": ["Against 27 measured bands of groups on oxides and nitrides, mostly as powders or films, r²SCAN+rVV10's wavenumbers (with anharmonicity for stretches of H, and otherwise harmonic) are a median 1.5% off, or 27 cm⁻¹, with 11 too high. 25 are within 6%, and the worst is 9% off. Of 24 differences of 20 cm⁻¹ or more between like bands, 19 have the right sign, and their median error is 60%. 2 more measured bands couldn't be matched with a calculated one. 1 hadn't finished, and couldn't turn the verdict. That missed our marks, which were a median of 2.5%, nine in ten within 6%, four signs in five, and differences to 50%.", "Intensities weren't checked on surfaces. In 21 measured bands of 8 small gases, r²SCAN+rVV10's are a median 18% off, and lie between 0.7 and 1.6 times the measured ones, which are themselves unsure by 10 to 20%.", "The former's intensities of over 10 km/mol changed by a median of under 1% (at most 87%).", "The former's intensities of over 10 km/mol changed by a median 3% (at most 25%).", "Wavenumbers are unscaled, and are for this one structure at rest, with its periodic images moving in phase. Overtones, Fermi resonances, line widths, temperature, other conformers and sites, and coupling to groups that are held are all left out."], "before_the_step": {"moving_atoms": "Si₇N₉H₁₆", "modes_given": "43 of 96", "strongest_left_out_for_their_coupling": ["wag of NH₂ on Si", "torsion of NH₂ on Si", "symmetric Si–N stretch of NH on two Si", "skeletal bend at Si on four N", "skeletal bend at NH on two Si"]}, "after_the_step": {"moving_atoms": "MoSi₇N₉H₁₅F₅", "modes_given": "45 of 111", "strongest_left_out_for_their_coupling": ["antisymmetric Mo–F stretch of F on Mo", "torsion of NH₂ on Si", "wag of NH₂ on Si", "symmetric Si–N stretch of NH on two Si", "Mo–F stretch of F on Mo", "symmetric Mo–F stretch of F on Mo"]}, "difference_spectrum": {"about": "r²SCAN+rVV10's harmonic spectrum of the moving groups alone, after the step less before, for a field along the normal, with Gaussian lines 20 cm⁻¹ wide at half height. These are its largest peaks above 1020 cm⁻¹ that come from the bands given, each as the km/mol of one line of the same height. A band that only shifts makes a loss beside a gain, though one of the two can be too low or too weak to be listed. Gases aren't included. Nor are any groups that were held, whose intensities can change by as much or more, as an adsorbate screens or turns them.", "peaks": [{"per_cm": 3600, "mostly": "antisymmetric N–H stretch of weakly hydrogen-bonded NH₂ on Si"}, {"per_cm": 3485, "mostly": "symmetric N–H stretch of weakly hydrogen-bonded NH₂ on Si"}, {"per_cm": 3452, "mostly": "N–H stretch of weakly hydrogen-bonded NH on two Si"}, {"per_cm": 3394, "mostly": "N–H stretch of weakly hydrogen-bonded NH on two Si"}, {"per_cm": 3005, "mostly": "N–H stretch of hydrogen-bonded NH₂ on two Si"}, {"per_cm": 1583, "mostly": "scissor of NH₂ on two Si"}, {"per_cm": 1559, "mostly": "scissor of NH₂ on Si"}, {"per_cm": 1538, "mostly": "scissor of NH₂ on Si"}, {"per_cm": 1265, "mostly": "wag of NH₂ on two Si"}, {"per_cm": 1229, "mostly": "bend of NH on two Si"}, {"per_cm": 1154, "mostly": "twist of NH₂ on two Si"}, {"per_cm": 1107, "mostly": "Mo–N stretch of N on Mo and Si"}], "held_groups": "By PBEsol's forces in fields of ±0.1 V/Å, and with each bond as a local mode, the held bonds' stretches' summed normal intensity goes from 151 to 126 km/mol for 11 N–H."}, "run_times": ["r²SCAN+rVV10 relaxation in VASP, after a rough warm-up in PBEsol, 2 runs (159 to 164 atoms): 837 to 1,996 s each on 32 vCPUs (AMD EPYC, Intel Xeon).", "r²SCAN+rVV10 force constants and dipole derivatives by finite differences in VASP, after a rough warm-up in PBEsol, 22 runs (159 to 164 atoms): 1,017 to 7,676 s each on 32 vCPUs (AMD EPYC, Intel Xeon).", "rev-vdW-DF2 relaxation in VASP, after a rough warm-up in PBEsol, 2 runs (159 to 164 atoms): 1,133 to 3,784 s each on 16 vCPUs (AMD EPYC, Intel Xeon).", "rev-vdW-DF2 force constants and dipole derivatives by finite differences in VASP, after a rough warm-up in PBEsol, 19 runs (159 to 164 atoms): 921 to 9,669 s each on 16 vCPUs (AMD EPYC).", "PBEsol relaxation in VASP, after a rough warm-up in PBEsol, 2 runs (159 to 164 atoms): 748 to 1,331 s each on 16 vCPUs (AMD EPYC).", "PBEsol force constants and dipole derivatives by finite differences in VASP, after a rough warm-up in PBEsol, 19 runs (159 to 164 atoms): 555 to 6,974 s each on 16 vCPUs (AMD EPYC, Intel Xeon).", "PBEsol Born charges by perturbation theory in VASP, after a rough warm-up in PBEsol, 2 runs (159 to 164 atoms): 1,952 to 5,216 s each on 16 vCPUs (AMD EPYC).", "PBEsol forces in two fields along the normal in VASP, after a rough warm-up in PBEsol, 2 runs (159 to 164 atoms): 367 to 543 s each on 16 vCPUs (AMD EPYC)."]}